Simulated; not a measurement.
{"formula": "LaPdSbO6", "space_group": "P312", "property": "point defect", "of": {"defect": "Sb vacancy"}, "method": {"name": "r²SCAN supercell at one k-point, searched from several starting structures in PBEsol, corrected for its size, and set against HSE06's band edges", "program": "VASP 6.6.1, with our DFT code for the band edges and the permittivity, our DFT code for the search for higher spins, and pydefect 0.10.1 for the correction"}, "notes": ["Charges from +3 to −5 were calculated, in a supercell of 72 atoms whose images lie 10.5 Å apart. There, at one mean-value k-point, away from Γ, VASP relaxed 75 defect structures with PBEsol, and then, with r²SCAN, the best at each charge that the defect held. A relaxation stops, often at its first step in the second functional, once it is predicted to gain under 4 meV more in the first or 8 meV in the second, and that gain is counted. One that runs out of steps may have up to 50 meV left. The size correction (after Kumagai and Oba) uses a static permittivity of 12.9 to 15.3 by axis.", "The remaining notes are on the crystal's structure and ground state.", "In our tests on compounds of Rh, Ir, Pd, Pt or Au with oxygen or a halogen, the gap in r²SCAN was typically 30 to 50% narrower than HSE06's, which may itself be too wide."], "caution": "Some of these results are doubtful; see the notes after them.", "structure": {"cell": {"a": 5.232, "c": 5.237}, "sites": [["La", "1a", 0, 0, 0], ["Pd", "1d", "1/3", "2/3", 0.5], ["Sb", "1f", "2/3", "1/3", 0.5], ["O", "6l", 0.3673, 0.0014, 0.7107]], "relaxed_in": "r²SCAN", "starting_structure": "a calculated one, made by putting other elements into a structure from the Materials Project or the Crystallography Open Database and relaxing it with the learned potential PET-OMat"}, "values": {"host_band_gap_eV": 3.55, "stable_charges": null, "transition_levels": [{"charges": "+3/+2", "above_valence_band_eV": 1.09, "below_conduction_band_eV": 2.46}, {"charges": "+2/0", "above_valence_band_eV": null, "below_conduction_band_eV": null}, {"charges": "0/-1", "above_valence_band_eV": null, "below_conduction_band_eV": null}, {"charges": "-1/-2", "above_valence_band_eV": null, "below_conduction_band_eV": null}, {"charges": "-2/-3", "above_valence_band_eV": 2.37, "below_conduction_band_eV": 1.18}, {"charges": "-3/-4", "above_valence_band_eV": null, "below_conduction_band_eV": null}, {"charges": "-4/-5", "above_valence_band_eV": null, "below_conduction_band_eV": null}], "formation_energy_with_fermi_level_at_valence_band_top_eV": {"+3": 3.02, "+2": 4.11, "0": null, "-1": null, "-2": 11.2, "-3": null, "-4": null, "-5": null}, "formation_energy_with_fermi_level_in_mid_gap_eV": null, "growth_for_these_energies": {"chemical_potentials_from_elements_at_0_K_eV": {"Sb": -4.44}, "in_equilibrium_with": ["solid LaSbO₄ from the Materials Project", "solid PdO from the Materials Project", "solid LaPd₂O₄ from the Materials Project"]}, "opposite_growth": {"chemical_potentials_from_elements_at_0_K_eV": {"Sb": -4.06}, "in_equilibrium_with": ["solid LaSbO₄ from the Materials Project", "solid PdO from the Materials Project", "solid LaSb₃O₉ from the Materials Project"], "adds_to_formation_energy_eV": 0.38}, "unpaired_electrons": {"+3": 2, "+2": 1, "0": 1, "-1": 2, "-2": null, "-3": null, "-4": null, "-5": null}}, "ground_state": {"method": "r²SCAN", "program": "our DFT code", "energy_above_hull_meV_per_atom": 0, "magnetic_order": "none"}, "notes_on_the_results": {"notes": ["Aligned by the mean electrostatic potential, HSE06's valence-band top lies 0.92 eV below r²SCAN's, and its conduction-band bottom 0.44 eV above r²SCAN's, whose gap is 2.19 eV with the supercell's settings. These values leave out spin–orbit coupling, which narrows the ground state's gap by 0.05 eV. Unless it is said below, a deep level stays put while those edges move, so its depth changes by that edge's shift.", "At a charge of −5, its 6 nearest O (at first 1.99 Å away) move about 0.3 Å outwards. At a charge of −4, with one unpaired electron, its 6 nearest O (at first 1.99 Å away) move about 0.25 Å outwards. At a charge of −3, its 6 nearest O (at first 1.99 Å away) move by up to 0.5 Å outwards and 0.3 Å inwards, and two O have formed a bond of 1.46 Å. At a charge of −2, with one unpaired electron and 85% of the atoms' spin on two O and one Pd, its 6 nearest O (at first 1.99 Å away) move by up to 0.4 Å outwards and 0.3 Å inwards, and two O have formed a bond of 1.45 Å. At a charge of −1, with two unpaired electrons and 88% of the atoms' spin on six O and one Pd, its 6 nearest O (at first 1.99 Å away) move by up to 0.4 Å outwards and 0.4 Å inwards, and two O have formed a bond of 1.40 Å.", "By these energies the crystal can't form from O₂ at 1000 K and 1 bar (−1.10 eV for O), so the growth that needs the least of that gas is taken, whether or not it is the best.", "Where a closed shell's last filled and first empty orbitals lay close in energy and were at least partly localised, our DFT code relaxed it in r²SCAN both without spin and as a triplet. For the charge of +3, where they lay 0.02 eV apart, the triplet was then relaxed in VASP too, and there it lies 0.58 eV lower than the closed shell, and so takes its place. No state with opposed spins and no net moment was sought.", "The following capture's numbers are only for information, and aren't settled, since the energy of one of its two charges isn't. At a charge of −1 the defect can capture a hole from the valence-band top, which frees 1.89 eV. The atoms then rearrange, by 13.4 amu^½ Å in mass-weighted distance, and give 0.68 eV to phonons, so the emission peaks at 1.21 eV. Of that relaxation, 0.23 eV is the correction for the cell's size, mostly for the ions' polarisation beyond it. The motion and its forces are only those within the cell. An atom moves by 1.5 Å or more, so that distance is too long if a like site lies nearer. By the forces that set off that motion, the phonons' mean energy is 44 meV, and so the Huang–Rhys factor is 15. That makes the band 0.41 eV wide at half its height in the cold, and 0.49 eV at 300 K. The two states' parabolas cross 0.54 eV up, which is the classical barrier to capture without light. Any error in HSE06's gap passes into these energies. One pair of parabolas doesn't describe so long a move, so the phonons' energy, the Huang–Rhys factor and the barrier can't be trusted. The hole is taken from its band's edge, though by this method it first traps itself in this crystal, by 0.40 eV, which would lower the zero-phonon line by as much. In our tests in GaN, this method's emission peaks were 0.15 to 0.9 eV too low.", "At a charge of −3 or above, the vacancy's holes can bond the anions around it in many ways. So further starting structures brought those anions together, or moved one towards the empty site. The most promising new structures, if any, were also relaxed in r²SCAN, and count where it finds them clearly lower. A still lower one isn't ruled out. At a charge of −5 the correction for the cell's size is 4.7 eV. It takes the charge as a point, and hasn't been tested here at so high a charge, so what rests on that state is less sure than usual.", "This method gives each carrier all of its band edge's move from r²SCAN to HSE06, or none of it, though a carrier may really take a part. Carriers that several atoms near the defect share are given none, which may leave the calculated state too low at a charge of +3, +2, +1, 0, −1, −2 and −4. So the energy at a charge of +1, 0, −1 or −4 turns on that, and isn't settled. That leaves the list of stable charges, the formation energy in mid-gap and the levels (+2/0), (0/−1), (−1/−2), (−3/−4) and (−4/−5) unsettled.", "With the Fermi level at the conduction-band bottom, Pd on Sb's site and a distant vacancy of Pd together seem to cost less, so there this vacancy may turn into such a pair.", "These numbers aren't settled, and are only for information. The charges that came out stable are +3, +2, 0, −1, −2, −3, −4 and −5.", "The size correction reaches 4.7 eV, so the energy at a charge of −3, −4 and −5 is less sure. By this method, the last electron at a charge of −4 and −5 is bound hardly more deeply, if at all, than one that traps itself in the perfect crystal, which gains 0.79 eV with its self-interaction avoided. So it may belong or pass to the host, and those charges may not be stable. Its structure at a charge of +3, +2 and 0 isn't described here, and may differ by bonds that are broken or made. Each charge's spin was chosen at a k-point that splits degenerate levels, and in PBEsol unless another came close there or a triplet was run as above, so a higher one may be the true one. In such a compound of Pd, HSE06's gap may be too wide as well as too narrow, and the levels' depths err with it. The edges' error also passes into the formation energies of charged states, and of those with a shallow or localised carrier.", "Separate calculations, on this crystal or similar ones, suggest that, at a charge of −2, −3, −4 or −5, the vacancy may have a lower structure than this search found, in which an atom of another element has left its own site for the empty one. So the values that this is estimated to change most aren't given, and others may be off by some tenths of an eV. The other values and notes are for the structures that were found, which may persist behind a barrier that wasn't calculated."], "on_the_method": {"known_error": "This sort of defect wasn't checked systematically, but donors' levels deeper than 0.1 eV were 0.4 eV from measured ones on average, and anion vacancies' 0.6 eV; formation energies were 0.5 eV off for Schottky and Frenkel pairs, nearly all in halides, and a like calculation of neutral oxygen vacancies was 0.8 eV off."}}, "run_times": {"this_property": ["Our DFT code, r²SCAN single point (9 atoms, 81 k-points): 6 s on 4 vCPUs (AMD EPYC).", "Our DFT code, HSE06 single point with band energies (9 atoms, 81 k-points, bands at 7 k-points): 1.8 min on 16 vCPUs (AMD EPYC).", "Our DFT code, r²SCAN single point with band energies (9 atoms, 6×6×6 k-mesh, bands at 4 k-points): 10 s on 4 vCPUs (AMD EPYC).", "Our DFT code, r²SCAN DFPT Γ-point phonons, permittivity and Born charges with their ground state (9 atoms, 5×5×5 k-mesh, further k-points of its own for the field's response): 99 s on 4 vCPUs (Intel Xeon Platinum 8259CL).", "pydefect, finite-size charge corrections, 96 runs: 1 to 5 s each on 4 vCPUs, summing to 3.8 min.", "Our DFT code, r²SCAN relaxation of a supercell's atoms, to compare its spins, 2 runs (71 atoms, 1 k-point): 5.2 min (8 steps) and 10 min (spin-polarised, 5 steps) on 4 vCPUs (Intel Xeon).", "Its runs, timed or not, include those on the perfect crystal, and any on an element, but not those behind its hull of competing phases."]}}